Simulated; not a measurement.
{"formula": "Cd7ZnTe8", "space_group": "F-43m", "property": "barrier to an ion's migration", "of": {"ion": "Te", "charge": -2, "mechanism": "vacancy", "path": "the easiest"}, "method": {"name": "r²SCAN+rVV10 in a supercell, on paths from nudged elastic bands in the learned potential PET-OMat", "program": "The DFT code, with UPET 0.3.1 and ASE 3.30 for the paths", "known_error": "For doubly charged ions in crystals without moments we have compared only four barriers with measurements, which plain r²SCAN missed by 0.1 to 0.3 eV, three of them too low."}, "notes": ["Within one search, any second potential only recalculates the energies, with no atom moved, and its figures aren't given here.", "The values leave out spin–orbit coupling.", "The remaining notes are on the crystal's structure and ground state.", "Without spin–orbit coupling, a narrow gap in r²SCAN+rVV10 of a compound of Sb, Te, Hg or Tl can be too wide as well as too narrow.", "With spin–orbit coupling a gap in r²SCAN+rVV10 is usually too narrow, so it needn't be nearer the real one than the gap without."], "caution": "The crystal's structure or ground state is in some doubt; see the notes after the results.", "values": {"barrier_eV": null}, "structure": {"cell": {"a": 12.924}, "sites": [["Cd", "4a", 0, 0, 0], ["Cd", "24g", 0.0015, 0.25, 0.25], ["Zn", "4b", 0.5, 0.5, 0.5], ["Te", "16e", 0.3804, 0.3804, 0.3804], ["Te", "16e", 0.8749, 0.8749, 0.8749]], "relaxed_in": "r²SCAN+rVV10", "starting_structure": "an ordered model of a disordered alloy, made by putting other elements into a structure from the Materials Project or the Crystallography Open Database and relaxing it with the learned potential PET-OMat"}, "ground_state": {"method": "r²SCAN+rVV10", "program": "dft", "energy_above_hull_meV_per_atom": 7, "magnetic_order": "none"}, "notes_on_the_results": {"notes": ["No barrier is given, since with the charge of Te as a simple ion, the vacancy's supercell has no gap left, so either that isn't its charge or the supercell is too small.", "The search ran in the learned potential PET-OMat, in a supercell of 64 atoms that repeats every 12.9 Å, with the crystal's lattice held. The vacancy is made by removing Te²⁻, against a uniform background charge.", "As the potential relaxes it in this supercell, without DFT, the vacancy is lowest at Te2. It is 0.11 eV higher at Te1. In r²SCAN+rVV10, Te2 is the lowest, and Te1 is 0.08 eV higher.", "Energies are counted from the vacancy's lowest form, and the potential's values, in the same supercell, are in brackets. Those come from structures that the potential relaxed and DFT didn't. The vacancy's hops calculated in r²SCAN+rVV10 are one from Te2 to Te2, of 4.57 Å along ⟨110⟩, with its saddle at −0.56 eV (1.76); another from Te2 to Te2, of 4.57 Å along ⟨110⟩, at −0.46 eV (1.82).", "DFT's steps broke off before they had settled the saddle at −0.56 eV and the saddle at −0.46 eV, so each of those energies is only the last step's, and is no result. The potential's own energies, on structures that it relaxed and DFT didn't, give 1.82 eV in this supercell. DFT has no energy for the saddle that limits the path, and each figure that it has comes from a run that broke down, so it is no result.", "The remaining notes are on the crystal's structure and ground state.", "The ground state's band edges weren't searched for again with spin–orbit coupling, so its gap with that may be too wide."]}, "run_times": {"this_property": ["The learned potential PET-MAD, relaxations and nudged elastic bands for a vacancy's hops (63 atoms, at least 5 paths, minima and saddles relaxed again with 255 atoms): 10 min on 16 vCPUs (AMD EPYC).", "The learned potential PET-OMat, relaxations and nudged elastic bands for a vacancy's hops (63 atoms, at least 7 paths, minima and saddles relaxed again with 255 atoms): 18 min on 16 vCPUs (AMD EPYC).", "The learned potential PET-OMat, finite-difference Hessian to precondition DFT's steps, 4 runs (63 atoms): 45 to 47 s each on 4 vCPUs (AMD EPYC), summing to 3.1 min.", "r²SCAN+rVV10 single point, 26 runs (63 atoms, 1 k-point, charged cell): 14 to 23 s each on 16 vCPUs (AMD EPYC), summing to 8.6 min.", "Together these used 10 vCPU-hours."]}}